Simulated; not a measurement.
{"formula": "Cu2MnAl", "space_group": "Fm-3m", "property": "phonon-limited electrical resistivity", "method": {"name": "Harmonic phonons and their coupling to each spin's electrons by linear response in PBEsol, without spin–orbit coupling, and then the Boltzmann equation with the spins held in the ground state's order, whose result our own script scales to the converged plasma energies", "program": "dft", "known_error": "It leaves out magnons and disorder of the spins, and in our tests it gave 0.24 to 0.79 times the measured resistivities of seven magnets that are ordered at 300 K, and Fe's current a polarisation of 21%, against 77% measured in a film (arXiv:2412.20531)."}, "notes": ["The mesh of phonons stands for a supercell 12 Å wide.", "The current is shared between the spins by Ziman's formula, as if only phonons scattered, and no collision flipped a spin.", "Magnons and disorder of the spins are left out. They add to the resistivity and mix the two spins' currents, the more so the nearer the ordering temperature is, which isn't calculated here.", "A magnet's phonons are interpolated plainly, with no correction from the mesh for the Fermi surface, which can put λ a fifth or more off.", "These numbers are for spins that are held in order, which can itself make directions differ. If the real crystal orders only below 300 K, or not at all, then at 300 K its current isn't polarised, and any disordered moments may scatter more than the phonons do.", "It's in PBEsol since we don't run r²SCAN's linear response on magnets.", "The remaining notes are on the crystal's structure and ground state.", "r²SCAN can give a metal moments that are too large, or that the real one lacks, and can choose the wrong order."], "caution": "Some of these results are doubtful; see the notes after them.", "values": {"resistivity_300K_microohm_cm": 6.4, "current_weighted_mean_free_path_300K_nm": 16, "currents_spin_polarisation_towards_the_majority_percent": 58, "carriers_by_spin": {"majority": {"plasma_energy_eV": 5.9, "states_at_fermi_level_per_eV_per_atom": 0.17, "electron_phonon_coupling_lambda": 0.23, "transport_electron_phonon_coupling": 0.25}, "minority": {"plasma_energy_eV": 3.0, "states_at_fermi_level_per_eV_per_atom": 0.16, "electron_phonon_coupling_lambda": 0.21, "transport_electron_phonon_coupling": 0.24}}}, "measured": ["The measured Curie temperature is 614 K, by thermomagnetic measurement, on an alloy quenched from 850 °C (Dubois and Chevereau, Journal of Materials Science, 1979).", "Measured: resistivity 7 μΩ cm (Heusler)."], "structure": {"cell": {"a": 5.907}, "sites": [["Cu", "8c", 0.25, 0.25, 0.25], ["Mn", "4a", 0, 0, 0], ["Al", "4b", 0.5, 0.5, 0.5]], "relaxed_in": "r²SCAN", "starting_structure": "a measured one from the Crystallography Open Database"}, "ground_state": {"method": "r²SCAN", "program": "dft", "energy_above_hull_meV_per_atom": 0, "magnetic_order": "ferromagnetic"}, "notes_on_the_results": {"notes": ["The values aren't for the structure given, but for the one to which it relaxes again in PBEsol, where its volume is 3.3% smaller. The moments within its atoms' spheres are 12% below the ground state's, and its net moment is 3.42 μB per formula unit, against the ground state's 3.78.", "Any mean free path isn't scaled to the converged plasma energies, and its convergence wasn't checked. With an eighth of the points on the mesh for the Fermi surface, the resistivity differs by 1%. For any spin that carries much of the current, the full mesh's density of states is within 3% of the converged one. The phonons' own mesh wasn't refined. The phonons were calculated directly at none of the wavevectors that would double the primitive cell, so an instability there could be missed."]}, "run_times": {"this_property": ["PBEsol single point (4 atoms, 6×6×6 k-mesh, spin-polarised): 5 s on 4 vCPUs (AMD EPYC).", "PBEsol relaxation, 2 runs (4 atoms, spin-polarised, 5 steps): 6 s (9×9×9 k-mesh) and 15 s (16×16×16 k-mesh) on 4 vCPUs (AMD EPYC).", "PBEsol DFPT electron–phonon coupling with its ground state and Boltzmann resistivity (4 atoms, 9×9×9 k-mesh, 3×3×3 q-mesh, 24×24×24 fine k- and q-mesh, spin-polarised): 5.7 min on 16 vCPUs (Intel Xeon).", "Together these used 93 vCPU-minutes."]}}